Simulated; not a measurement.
{"formula": "C4H12N2NiO6S2", "space_group": "P2_1/c", "property": "lattice thermal conductivity", "of": {"temperature_K": 600}, "method": {"name": "the phonons' Boltzmann equation with three-phonon, four-phonon and isotope scattering but none by spins, and wave-like tunnelling between branches, on forces from r²SCAN+rVV10", "program": "The DFT code, phono3py 4.13 and FourPhonon 1.3, with our own scripts for the force constants", "known_error": "In our tests near 300 K, some in PBEsol, crystals that were too anharmonic for this method or had imaginary modes came out at 0.3 to 4 times the measured value."}, "notes": ["The forces are those of the ferromagnetic state that was calculated, at 0 K. Heat that the spins carry is left out, and so is their scattering of phonons. That scattering would lower the lattice's part, above all where the spins are disordered. In our test at 300 K, MnF₂, MnO and MnTe, and NiO and Fe₂O₃ with a U, came out at 0.7 to 1.4 times their measured conductivities, but Cr₂O₃ at 3.4 times.", "An element's sites are numbered in the order in which the structure lists them.", "Wavevectors q are in the reciprocal axes of the conventional cell.", "The remaining notes are on the crystal's structure and ground state.", "Without a U, the gap in r²SCAN+rVV10 of a compound with moments on an open d shell can be several times too narrow.", "r²SCAN+rVV10 can choose the wrong magnetic order, or give one to a crystal that really has none."], "caution": "Some of these results are doubtful; see the notes after them.", "values": {"conductivity_W_per_m_K": null}, "structure": {"cell": {"a": 5.024, "b": 8.094, "c": 11.946, "beta": 106.5}, "sites": [["N", "4e", 0.0741, 0.2492, 0.9961], ["H", "4e", 0.0056, 0.263, 0.2752], ["H", "4e", 0.1107, 0.7019, 0.0511], ["H", "4e", 0.1153, 0.1997, 0.5772], ["H", "4e", 0.2798, 0.0555, 0.4361], ["H", "4e", 0.3261, 0.1816, 0.2669], ["H", "4e", 0.4883, 0.2281, 0.4964], ["Ni", "2a", 0, 0, 0], ["C", "4e", 0.228, 0.2418, 0.8188], ["C", "4e", 0.2845, 0.1903, 0.4415], ["O", "4e", 0.24, 0.5646, 0.3893], ["O", "4e", 0.2578, 0.5096, 0.1899], ["O", "4e", 0.3401, 0.546, 0.6467], ["S", "4e", 0.354, 0.0394, 0.8122]], "relaxed_in": "r²SCAN+rVV10", "starting_structure": "a measured one from the Crystallography Open Database"}, "ground_state": {"method": "r²SCAN+rVV10", "program": "dft", "energy_above_hull_meV_per_atom": 166, "magnetic_order": "ferromagnetic", "kind_of_order_is_decided_in_this_method": false}, "notes_on_the_results": {"notes": ["The conductivity isn't settled, since the calculation gives its phonons a mean width of 21.4% of their frequencies, counting none as over 100%, which is too wide for the method, whose limit is 8%. That width may be the method's error, since the crystal has stiff bonds, with phonons up to 3494 cm⁻¹, and where such bonds swing, as in a molecular ion, this method can overstate four-phonon scattering. Without four-phonon scattering, whose calculated rates are unsure once they are so high, the mean width would be 3.3%. The fitted force constants give no imaginary phonon.", "Much of the heat would pass by tunnelling between modes, which this method overestimates in a crystal of weakly bound layers, chains or molecules. The solution itself came to 1.87 W/(m K), as a mean over directions. That and the figures below may be far off, and count as no values. In our tests, crystals that were too anharmonic mostly came out at 0.4 to 0.9 times their measured conductivities, but CuI at 4 times. The force constants were fitted to the forces in 70 randomly displaced supercells, with Born charges found by perturbation theory with PBEsol+U, on the crystal as relaxed in that, with a U of 6.2 eV on Ni.", "By direction, the solution came to 2.31 W/(m K) along a, 1.43 along b and 1.66 along c, and its principal values are 1.43, 1.58 and 2.60. The lowest lies along b. The lowest isn't settled, since much of it is tunnelling between modes, which this method overestimates across weakly bound layers or chains. The middle principal value, 1.58, may be too high, since 87% of it is tunnelling between modes, which this method overestimates across weakly bound chains or molecules.", "The heat capacity is 3.05 MJ/(m³ K). In displacements as large as classical thermal motion's, the cubic forces are 19% of the harmonic ones. The strongest bonds set that figure, which says little of a loosely held atom. Over all the modes, most of which carry little heat, the phonons' widths are on average 21.4% of their frequencies, and would be 3.3% without four-phonon scattering. Four-phonon collisions make 53% of the scattering of those that carry the heat.", "Half of the heat is carried by phonons below 46 cm⁻¹, and nine tenths below 152, in a spectrum that reaches 3494 and whose widest gap runs from 1638 to 3036. Half is carried by free paths of over 3.2 nm, in modes that hold 0.49% of the heat capacity. Half is carried by phonons that are faster than 2.4 km/s, and half by those that live longer than 1.3 ps. These medians follow whichever modes still carry the heat, so more scattering can raise them.", "By frequency, in steps of 200 cm⁻¹ from zero, the shares of the heat are 92, 3, 1, 0, 0 and 2%, with 3% above 1200. By branch, counted from the lowest at each wavevector, the first 6 carry 30, 20, 21, 3, 6 and 3%, and the other 156 together 18%.", "These are the 8 modes with the largest shares of the heat on this mesh of 63 wavevectors, each with its number of equivalent wavevectors, its frequency, speed and lifetime, and their joint share: branch 1 at q = (1/7, 0, 0), ×2, 30 cm⁻¹, 3.0 km/s, 4.0 ps, 6.1%; branch 3 at q = (0, 0, 1/3), ×2, 42 cm⁻¹, 4.2 km/s, 1.8 ps, 5.6%; branch 3 at q = (1/7, 0, 0), ×2, 49 cm⁻¹, 4.8 km/s, 1.3 ps, 4.9%; branch 3 at q = (0, 1/3, 0), ×2, 46 cm⁻¹, 2.6 km/s, 2.3 ps, 4.4%; branch 1 at q = (1/7, 1/3, 0), ×4, 36 cm⁻¹, 2.1 km/s, 2.4 ps, 4.3%; branch 1 at q = (1/7, 1/3, −1/3), ×4, 39 cm⁻¹, 2.3 km/s, 2.1 ps, 4.2%; branch 2 at q = (1/7, 0, 0), ×2, 30 cm⁻¹, 2.9 km/s, 2.7 ps, 3.8%; branch 1 at q = (0, 0, 1/3), ×2, 24 cm⁻¹, 2.6 km/s, 3.1 ps, 3.8%. The modes nearest Γ also stand for the longer waves that the mesh misses, so their shares, and those of the lowest frequencies, depend on the mesh. The four-phonon rates are sampled at random, so the lifetime and share of a mode that is scattered mostly that way can be far off.", "It would be 22% higher without four-phonon scattering, the same with one isotope of each element, and the same by relaxation times, which treat every collision as resisting the flow. Tunnelling between modes gives 87% of it, or 1.6 W/(m K), which is left out of the shares of the heat above. Our own correction for the longest sound waves, which phono3py's mesh samples poorly, gives 3% of the conductivity. In grains of 100 nm, whose walls scatter every phonon, it is 1.86 W/(m K), or 99% as much. That includes 1.6 W/(m K) of tunnelling, which was calculated again with the walls' scattering added to the modes' widths. Of the heat in those grains, tunnelling aside, half is carried below 46 cm⁻¹ and nine tenths below 160, and the lowest three branches carry 70%. Tunnelling isn't calculated again for the mean values without four-phonon scattering and with one isotope of each element, but is held at 1.6 W/(m K).", "By the fitted force constants, the lowest optical mode at Γ is 61 cm⁻¹, with 31% of its kinetic energy on O (11% on O1 and 10% on O3), 23% on Ni, 19% on S and 14% on C; and the lowest mode of the waves that double the cell, at q = (0, 0, 1/2), is 35 cm⁻¹, with 32% of its kinetic energy on O (14% on O2 and 11% on O1), 20% on S, 18% on Ni and 17% on C. Under 40 cm⁻¹ the fit can be off by tens of cm⁻¹, and can hide a weak instability. A mode can be low because its atoms are heavy, so these shares needn't show which atom is held most loosely.", "At 600 K its phonons are strongly damped. Heat then also shifts their frequencies, which is left out, and can change the value by a third or more. The widths and the four-phonon share may be too high, and the conductivity too low, since the crystal has stiff bonds, with phonons up to 3494 cm⁻¹, and where such bonds swing, as in a molecular ion, this method can overstate four-phonon scattering. Hydrogen's zero-point motion is large, and its effect on the force constants is left out. In our test, r²SCAN gave LiH 1.5 times its measured conductivity, and NaH 3 times a pressed pellet's.", "A separate calculation of its harmonic spectrum, by frozen waves, found no imaginary mode at its own wavevectors.", "The remaining notes are on the crystal's structure and ground state.", "The magnetic order is undecided, since the lowest states are too close to rank with confidence."]}, "run_times": {"this_property": ["Drawing of randomly displaced supercells: 11 s on 4 vCPUs (AMD EPYC).", "r²SCAN+rVV10 single point, 74 runs (spin-polarised): from 20 s (162 atoms, 2 k-points) to 3.6 min (270 atoms, 4 k-points) on 16 vCPUs (Intel Xeon), summing to 67 min.", "PBEsol+U single point (54 atoms, 24 k-points, spin-polarised): 15 s on 16 vCPUs (Intel Xeon).", "PBEsol+U relaxation, 2 runs (54 atoms, spin-polarised): 34 s (72 k-points, 2 steps) and 51 s (24 k-points, 12 steps) on 16 vCPUs (Intel Xeon).", "PBEsol+U single point with band energies, 3 runs (54 atoms, 72 k-points, spin-polarised): from 29 s (bands at 10 k-points) to 58 s (bands at 54 k-points) on 16 vCPUs (Intel Xeon), summing to 2.2 min.", "PBEsol+U DFPT permittivity and Born charges with their ground state (54 atoms, 24 k-points, further k-points of its own for the field's response, spin-polarised): 1.8 min on 16 vCPUs (Intel Xeon).", "phono3py and FourPhonon, phonon Boltzmann transport with three-phonon scattering and randomly sampled four-phonon processes, after a fit of force constants to given forces (54 atoms, 63 three-phonon q-points): 26 min on 16 vCPUs (AMD EPYC).", "Together these used 26 vCPU-hours."]}}